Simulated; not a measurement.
{"material": "amorphous Al₆₆Mg₃₄ oxide", "family": "amorphous high-κ oxides", "design": {"base": "Al", "second": "Mg", "second_percent": 34, "third": null, "third_percent": 0, "fourth": null, "fourth_percent": 0, "nitrogen": 0}, "nominal_atomic_percent": {"Al": 28.33, "Mg": 14.59, "O": 57.08}, "method": "One cell of this glass, which learned potentials quenched from the melt and DFT then relaxed. One cell's values scatter about the glass's. Springs kept the hot anions from pairing. So fast a quench leaves more disorder than a real glass has, and the composition may really crystallise or unmix. VASP then calculated the cells in r²SCAN+rVV10 at one k-point, without spin. A cell counts as relaxed if no force is over 0.15 eV/Å. A learned potential proposes how the ions follow a strain or a field, and directions in which it slides are pinned. That can leave one cell's modulus a fifth too high. The moduli are Voigt's averages, an upper bound. Neighbours are counted within 1.32 times the cation's usual distance to its three nearest anions, and their means are over the cations. The mean bond length averages each kind of bond's median. The formation energy is from the elements' crystals and molecules, whose runs had their own cutoff and k-meshes, with no correction. The electrons' responses are plain r²SCAN's. The spectrum is of independent electrons on a finer mesh, with the empty bands raised by HSE06's shift. Tauc's line is fitted where α is 30,000 to 200,000 per cm, and no gap is given where it ends well below the cells' lowest transitions. The index is at 633 nm, from ε∞ in a finite field, with that spectrum's dispersion.", "check_against_measurements": {"summary": "Against measurements on dense films and bulk glasses of oxides and oxynitrides, this method's mean error, and its root-mean-square error in a change, were: density 1% low and 5% (45 cases); Young's modulus 18% low and 21% (29 cases); index 1% high and 3% (34 cases); dielectric constant κ 3% low and 37% (76 cases); Tauc gap 13% low and 23% (31 cases, and 1 with no value). Over amorphous materials of all sorts, they were 1% high and 2% for 50 bond lengths, and 1% high and 13% for 53 coordination numbers. No formation energy or thermal conductivity was compared.", "properties": {"density": {"bar": "met", "least_change_taken_as_resolved": "12%"}, "Young's modulus": {"bar": "missed, with an error in a change of 21% (23% among films), against a bar of 11% and 64% for predicting no change", "least_change_taken_as_resolved": "26%"}, "refractive index": {"bar": "missed, with an error in a change of 4.1% among films, against a bar of 3.5% and 19% for predicting no change", "least_change_taken_as_resolved": "7%"}, "dielectric constant κ": {"bar": "missed, with an error in a change of 37% (45% among films), against a bar of 15% and 90% for predicting no change", "least_change_taken_as_resolved": "57%"}, "Tauc gap": {"bar": "missed, with an error in a change of 23%, against a bar of 9% and 39% for predicting no change", "least_change_taken_as_resolved": "26%"}, "mean bond length": {"bar": "missed, with an error in a change of 2.7% among films, against a bar of 2% and 22% for predicting no change", "least_change_taken_as_resolved": "4%"}, "mean coordination number": {"bar": "missed, with an error in a change of 13% (15% among films), against a bar of 10% and 69% for predicting no change", "least_change_taken_as_resolved": "17%"}}}, "atoms_in_the_cell": {"Al": 28, "Mg": 14, "O": 56}, "density_g_per_cm3": 2.991, "youngs_modulus_gpa": 134.36, "mean_coordination": 4.571, "mean_bond_length_angstrom": 1.878, "formation_energy_ev_per_atom": -3.126, "static_dielectric_constant": 7.996, "refractive_index": 1.653, "tauc_gap_ev": 5.182, "bulk_modulus_gpa": 93.579, "shear_modulus_gpa": 53.288, "electronic_dielectric_constant": 2.688, "hse06_gap_between_levels_at_gamma_ev": 5.318, "failures": [], "structure_from_the_learned_potential": {"cubic_cell_side_angstrom": 10.342, "positions_angstrom": {"Al": [[5.65, 10.147, 7.011], [10.271, 4.931, 8.799], [4.12, 8.062, 9.964], [9.686, 7.683, 0.129], [6.038, 3.129, 0.81], [0.926, 1.479, 8.687], [0.023, 7.707, 5.288], [2.68, 3.947, 8.173], [6.306, 9.401, 4.245], [7.264, 8.57, 9.487], [5.511, 0.588, 9.788], [5.922, 2.907, 7.963], [2.045, 1.24, 3.923], [1.201, 3.942, 3.16], [5.223, 5.658, 8.992], [9.311, 4.91, 1.392], [8.489, 2.796, 10.063], [7.957, 1.425, 2.695], [2.658, 7.0, 7.589], [7.771, 1.751, 5.697], [0.204, 0.139, 6.164], [7.612, 6.95, 4.534], [6.646, 6.373, 1.147], [0.256, 9.645, 2.467], [3.982, 3.298, 3.381], [6.029, 7.339, 7.099], [1.06, 6.791, 2.704], [3.929, 7.812, 2.685]], "Mg": [[3.082, 8.956, 5.126], [0.353, 3.114, 6.195], [7.627, 9.307, 1.784], [4.689, 0.45, 2.352], [7.937, 4.927, 6.529], [1.427, 2.803, 0.646], [2.922, 10.011, 8.11], [5.045, 6.048, 4.443], [0.099, 8.446, 7.959], [4.039, 5.262, 1.417], [2.447, 5.677, 5.217], [1.801, 6.363, 10.329], [2.194, 9.953, 0.647], [7.108, 4.071, 3.406]], "O": [[7.949, 2.454, 4.092], [4.353, 9.711, 9.349], [0.955, 10.31, 7.784], [0.53, 8.816, 0.921], [1.238, 2.748, 4.416], [9.652, 9.016, 6.158], [6.583, 0.326, 2.877], [0.03, 3.617, 1.921], [2.579, 6.695, 1.873], [6.852, 5.364, 4.783], [3.865, 4.489, 4.614], [1.533, 4.331, 9.574], [6.563, 8.846, 7.83], [0.984, 5.504, 3.906], [6.851, 2.809, 9.459], [9.705, 4.4, 7.262], [4.052, 9.659, 6.586], [6.689, 0.269, 5.618], [6.697, 5.857, 7.819], [3.707, 6.157, 9.954], [9.917, 2.001, 9.605], [7.54, 8.316, 3.461], [5.5, 1.205, 8.067], [2.687, 3.742, 2.141], [7.829, 5.38, 2.154], [1.591, 0.461, 2.395], [4.591, 9.251, 3.665], [2.125, 1.22, 9.922], [3.732, 1.61, 3.666], [7.75, 2.613, 1.381], [5.847, 7.381, 9.945], [9.127, 0.175, 2.413], [1.742, 2.58, 7.532], [3.371, 7.173, 4.31], [4.995, 1.671, 0.72], [7.971, 7.605, 0.76], [1.559, 7.623, 6.291], [5.853, 4.904, 0.27], [6.172, 7.743, 5.398], [5.425, 3.655, 2.46], [7.035, 3.053, 6.635], [0.467, 8.212, 3.59], [9.484, 1.52, 6.162], [4.41, 6.868, 7.557], [9.037, 4.503, 10.039], [8.991, 8.681, 9.159], [6.879, 10.031, 0.069], [2.425, 8.124, 8.967], [3.758, 8.884, 1.248], [9.075, 6.546, 5.371], [0.195, 6.67, 9.122], [5.279, 6.627, 2.363], [0.012, 6.337, 1.336], [4.502, 3.966, 8.336], [1.584, 0.035, 5.077], [2.27, 5.318, 7.169]]}}, "structure_relaxed_by_dft": {"cubic_cell_side_angstrom": 10.34, "positions_angstrom": {"Al": [[5.659, 10.154, 7.008], [10.272, 4.927, 8.793], [4.115, 8.058, 9.965], [9.682, 7.677, 0.125], [6.038, 3.133, 0.808], [0.927, 1.476, 8.683], [0.026, 7.71, 5.285], [2.681, 3.943, 8.172], [6.307, 9.412, 4.241], [7.26, 8.569, 9.485], [5.5, 0.588, 9.79], [5.922, 2.912, 7.957], [2.051, 1.234, 3.929], [1.201, 3.933, 3.157], [5.216, 5.665, 8.993], [9.311, 4.902, 1.388], [8.484, 2.796, 10.05], [7.965, 1.431, 2.687], [2.651, 6.997, 7.593], [7.777, 1.753, 5.693], [0.206, 0.136, 6.166], [7.611, 6.958, 4.541], [6.641, 6.366, 1.152], [0.261, 9.64, 2.469], [3.99, 3.296, 3.387], [6.018, 7.345, 7.101], [1.057, 6.785, 2.7], [3.929, 7.806, 2.689]], "Mg": [[3.102, 8.962, 5.123], [0.354, 3.114, 6.192], [7.628, 9.308, 1.784], [4.685, 0.456, 2.353], [7.931, 4.934, 6.528], [1.432, 2.803, 0.644], [2.926, 10.011, 8.104], [5.041, 6.052, 4.452], [0.103, 8.441, 7.961], [4.034, 5.264, 1.416], [2.44, 5.68, 5.218], [1.797, 6.356, 10.34], [2.19, 9.942, 0.637], [7.107, 4.073, 3.413]], "O": [[7.96, 2.457, 4.089], [4.34, 9.711, 9.358], [0.959, 10.307, 7.782], [0.522, 8.806, 0.923], [1.234, 2.738, 4.415], [9.653, 9.014, 6.16], [6.584, 0.337, 2.874], [0.032, 3.609, 1.916], [2.581, 6.686, 1.88], [6.851, 5.37, 4.782], [3.859, 4.495, 4.612], [1.535, 4.325, 9.573], [6.554, 8.85, 7.834], [0.986, 5.496, 3.899], [6.846, 2.831, 9.451], [9.7, 4.397, 7.254], [4.06, 9.667, 6.585], [6.697, 0.273, 5.614], [6.688, 5.861, 7.818], [3.697, 6.16, 9.948], [9.909, 2.0, 9.585], [7.538, 8.321, 3.462], [5.506, 1.207, 8.072], [2.691, 3.736, 2.143], [7.825, 5.367, 2.144], [1.606, 0.445, 2.402], [4.597, 9.25, 3.66], [2.122, 1.222, 9.926], [3.736, 1.61, 3.673], [7.75, 2.606, 1.369], [5.844, 7.379, 9.946], [9.132, 0.174, 2.417], [1.743, 2.577, 7.526], [3.367, 7.176, 4.315], [4.989, 1.68, 0.718], [7.967, 7.598, 0.761], [1.554, 7.617, 6.293], [5.837, 4.904, 0.275], [6.167, 7.749, 5.4], [5.431, 3.653, 2.464], [7.029, 3.053, 6.624], [0.471, 8.207, 3.586], [9.486, 1.519, 6.163], [4.404, 6.874, 7.565], [9.04, 4.501, 10.033], [8.983, 8.667, 9.15], [6.865, 10.024, 0.073], [2.414, 8.128, 8.963], [3.746, 8.872, 1.253], [9.079, 6.545, 5.365], [0.2, 6.662, 9.119], [5.28, 6.629, 2.364], [0.014, 6.33, 1.328], [4.498, 3.966, 8.335], [1.592, 0.028, 5.084], [2.271, 5.316, 7.172]]}}, "run_times": ["melt and quench on the learned potential PET-MAD-S 1.6 (with VASP's single points, to correct its pressure), 6 runs (98 to 100 atoms): 5,500 to 12,747 s each on 4 vCPUs (AMD EPYC).", "r²SCAN+rVV10 relaxation in VASP, 6 runs (98 to 100 atoms): 167 to 537 s each on 16 vCPUs (AMD EPYC, Intel Xeon).", "r²SCAN response to a field in VASP, 4 runs (98 to 100 atoms): 718 to 1,243 s each on 16 vCPUs (AMD EPYC).", "r²SCAN+rVV10 force constants in VASP, 4 runs (98 to 100 atoms): 609 to 1,069 s each on 16 vCPUs (AMD EPYC).", "r²SCAN+rVV10 elastic constants in VASP, 6 runs (98 to 100 atoms): 534 to 1,106 s each on 16 vCPUs (AMD EPYC).", "HSE06 levels in VASP, 4 runs (98 to 100 atoms): 93 to 196 s each on 16 vCPUs (AMD EPYC, Intel Xeon).", "r²SCAN optical spectrum in VASP, 4 runs (98 to 100 atoms): 336 to 815 s each on 16 vCPUs (AMD EPYC, Intel Xeon)."]}